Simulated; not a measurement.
{"formula": "La2RuAl", "space_group": "P6_3cm", "property": "relaxed structure and formation energy", "method": {"name": "r²SCAN", "program": "dft", "known_error": "On alloys and other crystals with few anions or none in our tests, it missed measured formation enthalpies by 0.05 eV per atom and volumes by 1.5% on average. Its competing phases and elements may have used any of our builds. Put on one zero, their energies agreed within 0.13 meV per atom in nine of ten, but about one magnetic run in fifty ended in another state."}, "notes": ["A learned potential took the relaxation's first steps, and DFT finished it. No distortion of lower symmetry was looked for, except any that an order of spins or orbitals brings, so the crystal may be unstable against one.", "The hull is built from a list of measured and predicted phases of these elements, in the same method. Most of those were relaxed by a learned potential and then loosely by DFT, which in a few left the potential's cell as it was.", "In our tests the cohesive energies of 22 transition metals missed by 0.4 eV per atom on average, and a compound carries its elements' errors in proportion.", "The states at the Fermi level are averaged over about 0.1 eV.", "A label such as La1 counts that element's sites, in the structure's order.", "The formation energy is relative to double hcp La, hcp Ru and fcc Al.", "Our list of phases has no other structure of this formula, so none was compared."], "structure": {"cell": {"a": 7.988, "c": 10.622}, "sites": [["La", "6c", 0.2628, 0, 0], ["La", "6c", 0.4113, 0, 0.2989], ["Ru", "6c", 0.3398, 0, 0.6499], ["Al", "2a", 0, 0, 0.2376], ["Al", "4b", "1/3", "2/3", 0.0889]], "relaxed_in": "r²SCAN", "before_relaxation": {"source": "a guess, made by putting other elements into another crystal's structure, and relaxing or resizing it with learned potentials", "space_group": "P6_3cm", "cell": {"a": 7.992, "c": 10.38}, "sites": [["La", "6c", 0.2662, 0, 0], ["La", "6c", 0.413, 0, 0.3045], ["Ru", "6c", 0.3401, 0, 0.6541], ["Al", "2a", 0, 0, 0.2364], ["Al", "4b", "1/3", "2/3", 0.0933]]}}, "values": {"formation_energy_eV_per_atom": -0.443, "energy_above_hull_meV_per_atom": 30, "cohesive_energy_eV_per_atom": 4.88, "band_gap_eV": 0.0, "states_at_fermi_level_per_eV_per_atom": 1.01, "unenhanced_sommerfeld_coefficient_mJ_per_K2_per_mol_of_atoms": 2.38, "density_g_per_cm3": 6.89, "volume_Å3_per_atom": 24.46, "magnetic_order": "none", "dimensions_of_bonding": 3, "is_polar": true, "nearest_neighbours_Å": {"La–Ru": 2.54, "Ru–Al": 2.72}, "neighbours": {"La1": "4 Ru (2 at 2.93, 1 at 3.55 and 1 at 3.77 Å), 4 Al (2 at 3.13, 1 at 3.28 and 1 at 3.49 Å) and 6 La at 3.37 to 3.64 Å", "La2": "3 Ru (1 at 2.54 and 2 at 3.43 Å), 3 Al (2 at 3.29 and 1 at 3.35 Å) and 4 La (1 at 3.37, 1 at 3.39 and 2 at 3.59 Å)", "Ru": "8 La (1 at 2.54, 2 at 2.93 and 5 at 3.43 to 3.77 Å) and 3 Al (2 at 2.72 and 1 at 2.87 Å)", "Al1": "3 Ru at 2.87 Å and 9 La (3 at 3.28, 3 at 3.35 and 3 at 3.49 Å) [icosahedron]", "Al2": "3 Ru at 2.72 Å and 6 La (3 at 3.13 and 3 at 3.29 Å)"}, "lowest_mixture_of_other_formulas": [{"formula": "La5Ru3Al2", "space_group": "I2_13", "share_of_atoms": 0.833, "formation_energy_eV_per_atom": -0.475, "structure_is_from": "the Materials Project"}, {"formula": "LaAl", "space_group": "Cmcm", "share_of_atoms": 0.167, "formation_energy_eV_per_atom": -0.466, "structure_is_from": "the Materials Project"}], "energy_above_that_mixture_meV_per_atom": 30}, "notes_on_the_results": {"notes": ["The relaxed crystal is itself among the listed phases, one built by analogy with a form of Ce₂RuAl.", "No lower state came from starting with parallel or opposed spins."]}, "run_times": {"relaxation_and_ground_state": ["The learned potential PET-MAD, first guess at the structure, which DFT may not use (24 atoms): 15 s on 4 vCPUs (AMD EPYC).", "r²SCAN single point, 2 runs (24 atoms): 30 s (100 k-points, light settings) and 1.9 min (3×3×3 k-mesh, spin-polarised) on 4 vCPUs (Intel Xeon).", "r²SCAN single point, 12 runs: from 37 s (24 atoms, 100 k-points, spin-polarised, light settings) to 3.8 min (48 atoms, 72 k-points, spin-polarised, light settings) on 16 vCPUs (Intel Xeon), summing to 13 min.", "r²SCAN relaxation (24 atoms, 100 k-points, 6 steps): 19 s on 16 vCPUs (AMD EPYC).", "r²SCAN single point with band energies (24 atoms, 100 k-points, bands at 68 k-points): 68 s on 16 vCPUs (Intel Xeon).", "Together these used 4.1 vCPU-hours."]}}